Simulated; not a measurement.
{"formula": "MgNi2In2", "space_group": "P2_1/m", "property": "Bader charges", "method": {"name": "r²SCAN, with Bader's analysis of the density", "program": "our DFT code", "known_error": "In our tests on over 100 crystals, our DFT code's and VASP's mean charges of an element differed by 0.01 e in the median, and by about 0.3 e at most, in perchlorates, where our DFT code's match a calculation with all the electrons."}, "notes": ["Sites are numbered by element in the order of the structure's list, and are given only where an element's atoms differ by 0.05 e or more.", "A Bader charge is not an oxidation state: in a salt it's usually smaller, and in an alloy it also counts how the atoms share the space.", "Our own script averages the atoms' charges, and gives any maximum of the density on a bond between two like atoms of a non-metal or metalloid to those atoms.", "Electrons between the atoms, as in an electride, count as an atom's unless the density has a maximum there."], "caution": "The crystal's structure or ground state is in some doubt; see the notes after the results.", "values": {"mean_charges_e": {"Mg": 1.57, "Ni": -0.83, "In": 0.04}, "charges_of_unlike_sites_e": {"In1": 0.02, "In2": 0.07}, "mean_basin_volumes_Å3": {"Mg": 6.2, "Ni": 18.1, "In": 21.7}}, "structure": {"cell": {"a": 5.173, "b": 4.299, "c": 8.101, "beta": 107.59}, "sites": [["Mg", "2e", 0.0578, 0.25, 0.2543], ["Ni", "2e", 0.8105, 0.25, 0.9085], ["Ni", "2e", 0.9018, 0.25, 0.5558], ["In", "2e", 0.3096, 0.25, 0.9457], ["In", "2e", 0.4241, 0.25, 0.6121]], "relaxed_in": "r²SCAN", "starting_structure": "a calculated one from the Alexandria database"}, "ground_state": {"method": "r²SCAN", "program": "our DFT code", "energy_above_hull_meV_per_atom": 57, "magnetic_order": "none"}, "notes_on_the_results": {"notes": ["The remaining notes are on the crystal's structure and ground state.", "Another structure of this formula, one built by analogy with a form of MgPd₂In₂, in space group P-3m1, lies 52 meV per atom below the crystal."]}, "run_times": {"this_property": ["Our DFT code, r²SCAN single point with Bader charges (10 atoms, 480 k-points): 15 s on 16 vCPUs (Intel Xeon)."]}}